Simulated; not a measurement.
{"title": "Selective deposition: binding and first reactions of NMe₃ [trimethylamine] on bare Mo(110)", "notation": "A star marks what is bound to the surface.", "series": [{"series": "Selective deposition: NMe₃ [trimethylamine] on each surface", "what_changes": "the surface"}, {"series": "Selective deposition: each inhibitor on bare Mo(110)", "what_changes": "the inhibitor"}], "method": {"slab": "The slab was cut from the bulk crystal, with 4 atomic layers. The lowest 2 are held at the bulk's places. For this record DFT relaxed all but the 32 held atoms of the slab's 64 (Mo₆₄), in a periodic cell of 10.89 by 10.89 Å at 109° (1.12 nm²) that is 25 Å high.", "dft": "Plane-wave PAW DFT, with a cutoff of 510 eV (around which the plane waves fade out), a 3×3 mesh of k-points centred on Γ, Gaussian smearing of 0.2 eV and a dipole correction. Each gas is one molecule in a box, at the same cutoff. Structures were converged on r²SCAN+rVV10's own forces, to 0.03 eV/Å unless a doubt says otherwise, by our optimiser, in which a learned potential only chooses the next point. Each energy is then a single point with a search for lower electronic states, magnetic ones included. The values in optB88-vdW, rev-vdW-DF2 and RPBE are such single points on r²SCAN+rVV10's structures, and not those methods' own minima or saddles. RPBE has no dispersion term, so can put a state that dispersion binds, as it does a large adsorbed molecule, far too high.", "search_for_poses": "Poses of the whole molecule were proposed by the learned potential PET-MAD-S 1.6.0 and another learned potential, from 240 starts and by brief heating. DFT relaxed 3 of the lowest. The bound state is the lowest that stayed whole, of those and of the reactions' own starts, and a lower one may exist.", "search_for_reactions": "The sorts of reaction were chosen by rule, from the molecule's groups and the face's sites. Each was searched with the potential PET-MAD (PET-MAD-S 1.6, learned from r²SCAN without spin), with D3(BJ) added, from many docked starts at a few sites of each kind and from the lowest poses, by climbing from half-made bonds and by driving them. DFT followed the likeliest paths of the likeliest sorts, going by their tops and by how firmly their products are held. A product is its own path's, and a lower one may lie at another site. A saddle has a negative curvature in DFT, and was followed down on both sides. No barrier was searched for between the gas, the bound state and a path's own start. A lower path, or another reaction altogether, may exist.", "warnings": "The optimiser's points go through the program's interface for dynamics, which can warn of a trajectory's energy whenever the search jumps to an unrelated structure. A real change of electronic state at a given structure shows against its single point, and is then listed as a doubt.", "states": "All of these are r²SCAN+rVV10's, unless a key names another method. An atom's number is its place in the cell, and a bonded neighbour is any atom within about 1.3 times the sum of the covalent radii, which at a saddle can be a mere contact. Energies count from the surface before the step, with any arriving gas far away. An imaginary wavenumber is from DFT's curvature along a direction that the optimiser's model gave, so its size is a lower limit. Where a molecule has no bound empty level, its LUMO is a state of its box. A d band's centre is taken from 10 eV below the Fermi level to 5 eV above. The dipole is the whole cell's, and is positive where its positive end is on top. Lists of vibrations hold the other atoms still, and so can give a smaller imaginary one. Positions are those of the molecule and the atoms that hold it, with the vacuum along +z."}, "known_errors": ["This method's transition states missed our check against measurements: r²SCAN+rVV10 put 18 of 19, mostly of small molecules on silicon and metals, lower against the gas than experiments do, and was off by 0.38 eV on average (76% of their mean size, or 3.7 decades in a rate at 250 °C), and rev-vdW-DF2 by 0.30 eV (59%). A second check judged r²SCAN+rVV10's mean errors by pass marks that we fixed beforehand. Its measurements are mostly of small molecules, and its desorptions mostly of weakly bound ones, near 200 K. The 55 free-energy barriers to desorption from metals were 22% off, mostly too high, which passes, but is no better than guessing one value for all (rev-vdW-DF2 was 30% off, mostly too low, and misses). Without Au and Ag r²SCAN+rVV10's error is 32%, which would miss. The 31 on bare oxides and graphite were 18% off, which passes (rev-vdW-DF2 was 29% off, and misses). The 20 prefactors of desorption were 1.5 decades off, mostly too high, which only just passes, but is no better than guessing one value for all. The 16 free-energy barriers to a first reaction on metals were 26% off, mostly too low, which misses (rev-vdW-DF2 was 26% off, mostly too low, and misses). The 14 free-energy barriers to a layer's decomposition on metals were 51% off, mostly too high, which misses, and is no better than guessing one value for all (rev-vdW-DF2 was 50% off, and misses). The worst was four times too high, in a perfect layer that left its fragments no free site, and 3 more layers gave no value. The 10 chances that a precursor reacts at a collision were 4.2 decades off, too high in 8, which misses, and is no better than guessing one value for all (rev-vdW-DF2 was 4.0 decades off, too high in 8, and misses). About half of those references are our estimates from the dose that saturates a face, whereas the calculation is for its best site. The 12 chances that H₂ or CH₄ reacts at a collision with a metal were 1.6 decades off, too high in 12, which passes (rev-vdW-DF2 was 1.0 decades off, too high in 10, and passes). The 43 full layers' densities were 27% off, which misses. On metals the outcome was right for 42 of 43 molecules that react on heating, and 18 of 27 that leave whole, which misses. Another 5 of its slowest cases hadn't ended. No rate was checked for a precursor of Mo, Ru or Hf, on a native oxide, or for any precursor on a layer.", "In r²SCAN+rVV10, 39 bound states moved by 0.02 eV on average (1% of the binding), and by 0.2 eV at most. The tops of 34 fastest reactions moved by 0.11 eV (11% of the barrier): four were lower by 0.1 to 0.5 eV, and three were higher, the worst by 0.8 and 1.2 eV. Once a slower reaction's top fell by 0.5 eV, which made it the fastest. Both searches share their potentials and their rules for sites, so they can miss the same path.", "Outside the rates, energies are electronic ones, extrapolated to no smearing, with no zero-point, thermal or entropy terms and no spin–orbit coupling. They hold for this slab and coverage, and the slab's size wasn't varied for this case.", "The face is one ideal slab, without steps, defects or impurities other than any that its description names, and it carries one such molecule in each cell.", "These are calculated steps on ideal slabs, and no forecast of whether or where a film grows, even where the methods agree. A rule that we built on such steps called 22 of 50 published cases of selective deposition rightly (44%), where always saying “no selectivity” gets 25."], "binding": {"value": {"quantity": "adsorption energy, which is negative where it binds. With its sign turned it's the barrier to desorption, if none lies in the way of adsorption", "eV": {"r²SCAN+rVV10": -1.35, "optB88-vdW": -1.23, "rev-vdW-DF2": -1.18, "RPBE": -0.11}, "agreement": "The slab's 3 methods with dispersion agree on the sign, and span 0.17 eV, or 13% of r²SCAN+rVV10's value. RPBE, without dispersion, has the same sign as r²SCAN+rVV10."}, "relaxed_poses_above_the_lowest_in_r²SCAN+rVV10_eV": "0.00, 0.00, 0.00. These are the relaxations' own energies, before any search for a lower magnetic state.", "held_by": "1 bond between its N and the face's Mo", "shortest_distances_Å": {"its N to the face's Mo": 2.4}, "states": {"the surface alone": {"bonded_neighbours_Å": {"Mo49": "10 Mo at 2.65 to 3.15", "Mo53": "10 Mo at 2.65 to 3.14"}, "bader_charges_e": {"Mo49": -0.07, "Mo53": -0.07}, "work_function_eV": 4.74, "d_band_centres_from_the_fermi_level_eV": {"Mo49": -0.34, "Mo53": -0.34}, "dipole_e_Å": 0.08}, "the free molecule": {"bonded_neighbours_Å": {"N66": "C65 1.45, C68 1.45, C67 1.45", "H69": "C65 1.09"}, "bader_charges_e": {"N66": -1.04, "H69": -0.01}, "homo_lumo_gap_eV": {"r²SCAN+rVV10": 4.96}}, "the bound molecule": {"bonded_neighbours_Å": {"Mo49": "N66 2.40, 10 Mo at 2.72 to 3.17", "Mo53": "10 Mo at 2.63 to 3.17", "N66": "C65 1.48, C67 1.48, C68 1.48, Mo49 2.40", "H69": "C65 1.10"}, "bader_charges_e": {"Mo49": 0.18, "Mo53": -0.05, "N66": -1.06, "H69": 0.0, "sum over the atoms from the gas": -0.03}, "work_function_eV": 3.71, "dipole_e_Å": 0.71}}, "vibrations": {"method": "r²SCAN+rVV10, harmonic, with imaginary wavenumbers written as negative", "moving_atoms": "C3H9N", "zero_point_energy_less_the_reactants_eV": 0.04, "wavenumbers_per_cm": [3090, 3086, 3085, 3052, 3008, 3000, 2959, 2944, 2936, 1491, 1486, 1476, 1462, 1449, 1444, 1441, 1409, 1402, 1247, 1246, 1214, 1102, 1098, 1042, 997, 996, 827, 495, 426, 425, 367, 353, 304, 212, 201, 158, 63, 43, 26]}, "positions_Å": "Mo49 3.62 5.14 12.72; Mo53 6.37 5.13 12.57; C65 5.12 5.52 15.59; N66 3.81 5.03 15.12; C67 3.66 3.65 15.62; C68 2.76 5.85 15.75; H69 5.92 4.92 15.14; H70 5.24 6.57 15.30; H71 5.19 5.43 16.68; H72 2.68 3.26 15.34; H73 3.76 3.62 16.71; H74 4.44 3.01 15.18; H75 2.86 6.89 15.43; H76 2.86 5.80 16.85; H77 1.77 5.49 15.46"}, "reactions": [{"sort": "scission of one of its C–H bonds", "equation": "NMe₃ → C₃H₈N* + H*, by C–H scission", "reacting_bonds": {"where_the_path's_search_began": "at a C bonded to three H and one N, with the molecule's H brought to a Mo atom bonded to ten Mo, and its C to a Mo atom bonded to ten Mo", "bonds_to_break": ["C65–H70"], "pairs_that_the_search_drew_together": ["H70–Mo50", "C65–Mo49"]}, "outcome": "One saddle was found on the path.", "values": [{"quantity": "barrier, from the bound molecule to the highest saddle", "eV": {"r²SCAN+rVV10": 0.62, "optB88-vdW": 0.67, "rev-vdW-DF2": 0.58, "RPBE": 0.74}, "agreement": "The slab's 3 methods with dispersion span 0.09 eV, or 15% of r²SCAN+rVV10's value."}, {"quantity": "energy of the highest saddle, from the reactants apart", "eV": {"r²SCAN+rVV10": -0.73, "optB88-vdW": -0.56, "rev-vdW-DF2": -0.59, "RPBE": 0.62}, "agreement": "The slab's 3 methods with dispersion agree on the sign, and span 0.17 eV, or 23% of r²SCAN+rVV10's value. RPBE, without dispersion, has the opposite sign to r²SCAN+rVV10."}, {"quantity": "reaction energy with all the products on the surface, from the reactants apart", "eV": {"r²SCAN+rVV10": -2.16, "optB88-vdW": -1.83, "rev-vdW-DF2": -1.89, "RPBE": -0.56}, "agreement": "The slab's 3 methods with dispersion agree on the sign, and span 0.33 eV, or 15% of r²SCAN+rVV10's value. RPBE, without dispersion, has the same sign as r²SCAN+rVV10."}], "states": [{"state": "the path's start", "is": "a minimum", "energy_eV": -1.35, "lengths_Å": {"C65–H70": 1.1, "H70–Mo50": 2.62, "C65–Mo49": 3.25}, "bonded_neighbours_Å": {"Mo49": "N66 2.40, 10 Mo at 2.72 to 3.17", "Mo50": "10 Mo at 2.63 to 3.17", "C65": "H69 1.09, H70 1.10, H71 1.10, N66 1.48", "H70": "C65 1.10"}, "bader_charges_e": {"Mo49": 0.18, "Mo50": -0.05, "C65": 0.32, "H70": 0.0, "sum over the atoms from the gas": -0.03}, "work_function_eV": 3.71, "dipole_e_Å": 0.71, "other_bonds_since_the_reactants": "Mo49–N66 formed"}, {"state": "the saddle", "is": "a saddle", "energy_eV": -0.73, "lengths_Å": {"C65–H70": 1.49, "H70–Mo50": 1.83, "C65–Mo49": 3.05}, "imaginary_wavenumber_per_cm": 1175, "bonded_neighbours_Å": {"Mo49": "N66 2.34, 10 Mo at 2.69 to 3.19", "Mo50": "H70 1.83, C65 2.38, 10 Mo at 2.68 to 3.18", "C65": "H69 1.09, H71 1.10, N66 1.48, Mo50 2.38", "H70": "Mo50 1.83"}, "bader_charges_e": {"Mo49": 0.2, "Mo50": 0.2, "C65": 0.08, "H70": -0.15, "sum over the atoms from the gas": -0.38}, "work_function_eV": 3.76, "dipole_e_Å": 0.67, "other_bonds_since_the_reactants": "Mo49–N66 formed"}, {"state": "the path's end", "is": "a minimum", "energy_eV": -2.16, "lengths_Å": {"C65–H70": 2.87, "H70–Mo50": 2.03, "C65–Mo49": 2.68}, "bonded_neighbours_Å": {"Mo49": "N66 2.26, C65 2.68, 10 Mo at 2.68 to 3.18", "Mo50": "H70 2.03, C65 2.30, 10 Mo at 2.68 to 3.18", "C65": "H71 1.10, H69 1.12, N66 1.50, Mo50 2.30, Mo54 2.44, Mo49 2.68", "H70": "Mo62 1.90, Mo50 2.03, Mo61 2.04"}, "bader_charges_e": {"Mo49": 0.27, "Mo50": 0.32, "C65": -0.15, "H70": -0.5, "sum over the atoms from the gas": -0.97}, "work_function_eV": 3.78, "dipole_e_Å": 0.66, "other_bonds_since_the_reactants": "Mo49–N66, Mo50–C65, Mo54–C65, Mo54–H69, Mo61–H70 and Mo62–H70 formed"}], "vibrations_at_its_top": {"method": "r²SCAN+rVV10, harmonic, with imaginary wavenumbers written as negative", "moving_atoms": "C3H9MoN", "zero_point_energy_less_the_reactants_eV": -0.14, "wavenumbers_per_cm": [3100, 3097, 3062, 3044, 2993, 2987, 2970, 2923, 1677, 1487, 1477, 1466, 1456, 1434, 1421, 1411, 1251, 1245, 1188, 1136, 1100, 1067, 1009, 982, 836, 715, 648, 502, 453, 430, 370, 322, 294, 209, 197, 165, 158, 139, 110, 92, 60, -1177]}, "positions_Å": {"the saddle": "Mo49 3.66 5.11 12.71; Mo50 2.69 7.68 12.66; C65 2.86 7.02 14.94; N66 3.22 5.59 14.96; C67 4.42 5.37 15.80; C68 2.11 4.82 15.55; H69 3.76 7.64 15.00; H70 1.67 7.08 14.05; H71 2.22 7.28 15.79; H72 4.69 4.31 15.77; H73 4.22 5.68 16.83; H74 5.25 5.95 15.40; H75 1.17 5.03 15.01; H76 1.96 5.11 16.60; H77 2.33 3.75 15.48", "the path's end": "Mo49 3.69 5.10 12.69; Mo50 2.75 7.71 12.66; Mo54 5.43 7.68 12.63; Mo61 0.91 5.12 12.59; Mo62 -0.02 7.72 12.59; C65 3.98 7.06 14.49; N66 3.95 5.61 14.87; C67 5.19 5.19 15.55; C68 2.82 5.29 15.76; H69 5.00 7.46 14.75; H70 1.25 6.81 13.67; H71 3.32 7.64 15.15; H72 5.18 4.11 15.69; H73 5.28 5.70 16.52; H74 6.07 5.47 14.96; H75 1.89 5.65 15.32; H76 2.97 5.78 16.74; H77 2.77 4.21 15.89"}}], "rates": {"about": "Rates are by transition-state theory, from each named method's energies on r²SCAN+rVV10's structures, with a value for each temperature. The spread is the range of the methods' logarithms. rev-vdW-DF2 and optB88-vdW are close kin, so their agreement shows little. Gases are ideal, with their translation, rigid rotation, symmetry number and spin. Calculated vibrations are r²SCAN+rVV10's harmonic ones, of the whole molecule and of the surface's light atoms that it engages. A small imaginary one counts as real, and any under 50 cm⁻¹ is raised to that. Every site is taken to cover 0.2 nm², to match the calculated one, to ignore its neighbours and to trap each molecule that strikes it while it's empty. Desorption follows from that by detailed balance. “At once” marks a constant over kT/h, about 10¹³ s⁻¹, where this theory fails and no spread is given. A reaction's rate is how fast an unreacted site is converted for good, if that were its only reaction. A product can fall back until its by-product leaves, or until a further step uses it up, which is assumed to take a second. Only the time that a site spends unreacted is counted, so a rate can exceed that step's. An H atom that splits off an arriving molecule on a metal is assumed not to return. The rate includes the wait for a molecule, so it can't exceed the collisions, and methods that all reach that limit may still differ on the barrier. Tunnelling, other conformers and a weakly bound molecule's free gliding are left out, so the spread isn't the whole error. These are single steps on an ideal face, and not rates of growth.", "celsius": [150, 250, 350, 450], "gas_pressure_Pa": 10, "log10_collisions_with_a_site_per_second": [4.5, 4.5, 4.4, 4.4], "the_whole_molecule": {"vibrations": "calculated", "entropy_of_adsorption_J_per_mol_K_at_250_C_and_1_bar": -162, "desorption": {"log10_prefactor_per_second_at_250_C": 16.7, "arrhenius_activation_energy_eV_at_250_C": {"r²SCAN+rVV10": 1.25, "rev-vdW-DF2": 1.08, "optB88-vdW": 1.13}, "log10_rate_constant_per_second": {"r²SCAN+rVV10": [1.9, 4.7, 6.6, 8.0], "rev-vdW-DF2": [3.9, 6.4, 8.0, 9.2], "optB88-vdW": [3.2, 5.8, 7.6, 8.8], "spread": [2.0, 1.7, 1.4, 1.2]}}, "log10_share_of_sites_taken_if_it_did_not_react": {"r²SCAN+rVV10": [0.0, -0.4, -2.2, -3.6], "rev-vdW-DF2": [-0.1, -1.9, -3.6, -4.8], "optB88-vdW": [0.0, -1.4, -3.1, -4.4], "spread": [0.1, 1.5, 1.4, 1.2]}}, "reactions": [{"equation": "NMe₃ → C₃H₈N* + H*, by C–H scission", "note": "By r²SCAN+rVV10 at 450 °C its H could return within a second, so its rate holds only if that H is carried off.", "vibrations": "calculated", "over_its_transition_state_from_the_bound_molecule": {"log10_prefactor_per_second_at_250_C": 12.5, "arrhenius_activation_energy_eV_at_250_C": {"r²SCAN+rVV10": 0.47, "rev-vdW-DF2": 0.43, "optB88-vdW": 0.53}, "log10_rate_constant_per_second": {"r²SCAN+rVV10": [6.9, 8.0, 8.7, 9.2], "rev-vdW-DF2": [7.3, 8.3, 9.0, 9.5], "optB88-vdW": [6.2, 7.4, 8.2, 8.8], "spread": [1.1, 0.9, 0.8, 0.7]}}, "log10_reverse_rate_constant_per_second": {"r²SCAN+rVV10": [-3.9, -0.6, 1.6, 3.3], "rev-vdW-DF2": [-2.4, 0.7, 2.7, 4.2], "optB88-vdW": [-2.1, 0.9, 2.9, 4.3], "spread": [1.8, 1.5, 1.3, 1.0]}, "log10_chance_that_a_colliding_molecule_reacts_before_it_leaves": {"r²SCAN+rVV10": [0.0, 0.0, 0.0, 0.0], "rev-vdW-DF2": [0.0, 0.0, 0.0, -0.2], "optB88-vdW": [0.0, 0.0, -0.1, -0.3], "spread": [0.0, 0.0, 0.1, 0.3]}, "log10_rate_per_site_per_second": {"r²SCAN+rVV10": [4.5, 4.5, 4.4, 4.4], "rev-vdW-DF2": [4.5, 4.5, 4.4, 4.2], "optB88-vdW": [4.5, 4.5, 4.4, 4.1], "spread": [0.0, 0.0, 0.0, 0.3]}}]}, "run_times": ["placing of the adsorbate's starts, by geometry alone: 3 s on 4 vCPUs (AMD EPYC).", "relaxations with a learned potential, and not DFT, 2 runs (77 atoms): 1 to 20 s each on one shared H100.", "anneals by molecular dynamics, and relaxations with a learned potential, and not DFT, 2 runs (77 atoms): 56 to 60 s each on one shared H100.", "search for poses with the learned potential PET-MAD-S 1.6.0 and D3 (77 atoms): 1,260 s on 16 vCPUs (AMD EPYC).", "r²SCAN+rVV10 relaxation, with the learned potential PET-MAD choosing the steps, 5 runs (64 to 77 atoms): 94 to 243 s each on 16 vCPUs (AMD EPYC).", "r²SCAN+rVV10 single point, with a search for lower electronic states, 6 runs (64 to 77 atoms): 466 to 700 s each on 16 vCPUs (AMD EPYC, Intel Xeon).", "r²SCAN+rVV10 relaxation of a molecule in the DFT code, with the learned potential PET-MAD choosing the steps (13 atoms): 27 s on 8 vCPUs (AMD EPYC).", "r²SCAN+rVV10 single point of a molecule in the DFT code, with a search for lower electronic states (13 atoms): 24 s on 8 vCPUs (AMD EPYC).", "search for the step's paths with the learned potential PET-MAD and D3(BJ) (77 atoms): 1,508 s on 16 vCPUs (Intel Xeon).", "r²SCAN+rVV10 search for saddles and their ends in the DFT code, with the learned potential PET-MAD choosing the steps (77 atoms): 1,695 s on 32 vCPUs (AMD EPYC).", "rev-vdW-DF2 single point of a molecule in the DFT code, with a search for lower electronic states (13 atoms): 16 s on 8 vCPUs (AMD EPYC).", "optB88-vdW single point of a molecule in the DFT code, with a search for lower electronic states (13 atoms): 21 s on 8 vCPUs (AMD EPYC).", "RPBE single point of a molecule in the DFT code, with a search for lower electronic states (13 atoms): 10 s on 8 vCPUs (AMD EPYC).", "rev-vdW-DF2 single point, with a search for lower electronic states, 2 runs (64 to 77 atoms): 312 to 360 s each on 16 vCPUs (AMD EPYC).", "optB88-vdW single point, with a search for lower electronic states, 2 runs (64 to 77 atoms): 274 to 311 s each on 16 vCPUs (AMD EPYC).", "RPBE single point, with a search for lower electronic states, 2 runs (64 to 77 atoms): 336 to 342 s each on 16 vCPUs (AMD EPYC).", "rev-vdW-DF2 single points on 3 structures in the DFT code, with a search for lower electronic states (77 atoms): 1,240 s on 16 vCPUs (Intel Xeon).", "optB88-vdW single points on 3 structures in the DFT code, with a search for lower electronic states (77 atoms): 1,229 s on 16 vCPUs (Intel Xeon).", "RPBE single points on 3 structures in the DFT code, with a search for lower electronic states (77 atoms): 1,086 s on 16 vCPUs (Intel Xeon).", "r²SCAN+rVV10 force constants by finite differences in the DFT code, 10 runs (64 to 77 atoms): 351 to 2,273 s each on 16 vCPUs (AMD EPYC, Intel Xeon).", "r²SCAN+rVV10 force constants by finite differences in the DFT code (13 atoms): 364 s on 8 vCPUs (AMD EPYC)."]}